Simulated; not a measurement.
{"formula": "C10H12N2O2", "space_group": "P2_1", "property": "band gap", "method": {"name": "HSE06, without phonons or spin–orbit coupling, but for the values that name the coupling", "program": "dft", "known_error": ""}, "notes": ["Coordinates of k are in the reciprocal axes of the conventional cell."], "values": {"band_gap_eV": 3.07, "gap_type": "indirect, but nearly direct", "valence_top_at": "zone-boundary point k = (0.5, 0, 0)", "conduction_bottom_at": "zone-boundary point k = (0.5, 0, −0.5)", "least_direct_gap_eV": 3.09, "least_direct_gap_at": "zone-boundary point k = (0.5, 0, 0)", "band_gap_with_spin_orbit_eV": 3.07}, "structure": {"cell": {"a": 8.095, "b": 5.853, "c": 9.375, "beta": 101.93}, "sites": [["C", "2a", 0.0259, 0, 0.2333], ["C", "2a", 0.0456, 0.815, 0.1407], ["C", "2a", 0.1441, 0.7319, 0.6359], ["C", "2a", 0.1797, 0.8169, 0.0706], ["C", "2a", 0.2496, 0.699, 0.5216], ["C", "2a", 0.2573, 0.3734, 0.7446], ["C", "2a", 0.2677, 0.1668, 0.1881], ["C", "2a", 0.2935, -0.0018, 0.0912], ["C", "2a", 0.3578, 0.355, 0.6254], ["C", "2a", 0.3865, 0.3603, 0.2236], ["H", "2a", 0.0413, 0.1726, 0.8758], ["H", "2a", 0.0268, 0.8174, 0.5871], ["H", "2a", 0.1747, 0.6099, 0.4265], ["H", "2a", 0.1959, 0.6759, -0.0003], ["H", "2a", 0.2136, 0.8385, 0.725], ["H", "2a", 0.224, 0.2009, 0.7714], ["H", "2a", 0.2892, 0.8645, 0.4863], ["H", "2a", 0.2854, 0.2587, 0.5324], ["H", "2a", 0.3359, 0.4487, 0.8432], ["H", "2a", 0.3697, 0.4602, 0.3197], ["H", "2a", 0.3977, 0.0077, 0.0357], ["H", "2a", 0.4763, 0.2669, 0.6674], ["O", "2a", 0.3998, 0.573, 0.5759], ["O", "2a", 0.4925, 0.4109, 0.1543], ["N", "2a", 0.1059, 0.5109, 0.6946], ["N", "2a", 0.1389, 0.1701, 0.2577]], "relaxed_in": "r²SCAN+rVV10", "starting_structure": "a measured one from the Crystallography Open Database"}, "ground_state": {"method": "r²SCAN+rVV10", "program": "dft", "energy_above_hull_meV_per_atom": 227, "band_gap_eV": 2.21, "magnetic_order": "none"}, "notes_on_the_results": {"notes": ["Spin–orbit coupling doesn't change the gap in r²SCAN on this structure, and so is taken not to change HSE06's.", "The remaining notes are on the crystal's structure and ground state.", "Its volume ends 5% smaller than in the measured structure from which it began. The calculation leaves out thermal and zero-point expansion."]}, "run_times": {"this_property": ["HSE06 single point with band energies (52 atoms, 24 k-points, bands at 4 k-points): 38 s on 16 vCPUs (Intel Xeon).", "r²SCAN single point, 2 runs (52 atoms): 9 s (24 k-points) and 19 s (96 k-points) on 16 vCPUs (Intel Xeon).", "r²SCAN single point with band energies, 3 runs (52 atoms, 24 k-points): from 10 s (bands at 21 k-points) to 32 s (bands at 76 k-points) on 16 vCPUs (Intel Xeon), summing to 60 s.", "r²SCAN+SOC single point with band energies (52 atoms, 24 k-points, with a search for the band edges over many further k-points): 1.8 min on 16 vCPUs (Intel Xeon).", "Together these used 63 vCPU-minutes.", "Of these, the runs added for a study of the band edges with spin–orbit coupling (methods run: r²SCAN, r²SCAN+SOC) used 53 vCPU-minutes.", "A calculation may also rest on runs that weren't added for it."]}}